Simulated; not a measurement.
{"formula": "Ti4TaPd3", "space_group": "Pmmm", "property": "magnetic ground state among collinear orders", "method": {"name": "r²SCAN", "program": "dft", "known_error": "On metals with no moment on V to Ni or in an f shell in our tests, it told rightly whether a magnet has a net moment or is an antiferromagnet in 4 of 7, gave moments to 7 of 18 that have no magnetic order, and made weak magnets' moments several times too large. Its competing phases and elements may have used any of our builds. Put on one zero, their energies agreed within 0.13 meV per atom in nine of ten, but about one magnetic run in fifty ended in another state."}, "notes": ["The moments are spins alone, and a site's is that within a sphere whose radius is about 0.4 of its atom's shortest bond.", "A label such as Ti1 counts that element's sites, in the structure's order.", "The values with spin–orbit coupling rest on a further run, with no atom moved and the spins started along c. All the others leave it out.", "r²SCAN can give a metal moments that are too large, or that the real one lacks, and can choose the wrong order."], "caution": "Some of these results are doubtful; see the notes after them.", "structure": {"cell": {"a": 2.993, "b": 3.537, "c": 12.109}, "sites": [["Ti", "2q", 0, 0, 0.1318], ["Ti", "2q", 0, 0, 0.3817], ["Ta", "1f", 0.5, 0.5, 0], ["Pd", "1h", 0.5, 0.5, 0.5], ["Pd", "2t", 0.5, 0.5, 0.2601]], "relaxed_in": "r²SCAN", "starting_structure": "a calculated one from the Alexandria database"}, "values": {"magnetic_order": "antiferromagnetic", "kind_of_order_is_decided_in_this_method": true, "net_moment_μB_per_formula_unit": 0.0, "site_moments_μB": {"Ti1": [0.04, -0.04], "Ti2": [0.69, -0.69]}, "with_spin_orbit": {"sizes_of_spin_moments_μB": {"Ti": {"from": 0.03, "to": 0.68}}}, "without_it_on_the_same_k_points": {"sizes_of_spin_moments_μB": {"Ti": {"from": 0.03, "to": 0.68}}}, "list_of_orders_from_another_structure_or_filling": [{"order": "spins opposed in none of the Ti2–Ti2 pairs at 2.86 Å, all of the Ti1–Ti1 pairs at 3.16 Å and all of the Ti2–Ti2 pairs at 3.26 Å (0.4 to 0.7 μB on Ti)", "energy_meV_per_magnetic_atom": -15.5}, {"order": "the ground state's order (spins opposed in none of the Ti2–Ti2 pairs at 2.86 Å and half at 3.26 Å)", "energy_meV_per_magnetic_atom": -11.9}, {"order": "spins opposed in none of the Ti2–Ti2 pairs at 2.86 Å and all at 3.26 Å", "energy_meV_per_magnetic_atom": -10.3}, {"order": "parallel spins", "energy_meV_per_magnetic_atom": 0}, {"order": "spins opposed in all of the Ti2–Ti2 pairs at 2.86 Å, all of the Ti1–Ti1 pairs at 3.16 Å and all of the Ti2–Ti2 pairs at 3.26 Å", "energy_meV_per_magnetic_atom": 35}]}, "ground_state": {"method": "r²SCAN", "program": "dft", "energy_above_hull_meV_per_atom": 55}, "notes_on_the_results": {"notes": ["By their coarse meshes of k-points, the list's energies can be several meV off.", "The runs in the list of orders had another structure, spin state or filling of the orbitals than the ground state, so their energies don't measure the coupling of its spins.", "The crystal's relaxation began in space group P4/mmm with 8 atoms in the primitive cell, and didn't keep that symmetry.", "Spins are parallel out to 2.99 Å, and opposed in all of the Ti2–Ti2 pairs at 3.54 Å and in none at 4.14 Å. The spins form alternating (010) layers, 3.5 Å apart. In the usual tetragonal axes of the undistorted crystal, they are (100) layers.", "This is the lowest state found from 15 collinear starts. The list's distances and energies, per magnetic atom, are from rougher runs with fewer k-points, on the structure to which parallel spins first relaxed. With the two compared states relaxed and with the full k-points, this state lies 11.1 meV per magnetic atom below parallel spins. The order that is lowest in the list ends 29 meV per magnetic atom above this one. It seems to lack the change of structure that this one has. So that difference may be no coupling of the spins, and the pattern of the opposed spins is in doubt. The list leaves out further states, from −6.4 up. The atoms that count as magnetic here are half of the Ti.", "Parallel spins gain 37 meV per magnetic atom by a distortion that changes the crystal's symmetry, to which an opposed order led, and the comparison allows for that."]}}